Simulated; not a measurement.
{"formula": "Mg4Pd7Pt", "space_group": "P-1", "property": "electric field gradients and quadrupole couplings", "method": {"name": "r²SCAN", "program": "our DFT code", "known_error": "These runs use's own PAW data, which differ from the ground state's."}, "notes": ["The gradients are for atoms at rest. Vzz is the tensor's principal value of largest size. A coupling is the size of eQVzz/h, for the isotope's tabulated quadrupole moment Q (Stone, IAEA, INDC(NDS)-0833, 2021). A site's number counts its element's sites in the structure's order.", "Spin–orbit coupling is left out, which can move the gradients at and beside Pt. In our tests it moved some heavy elements' by next to nothing, and Bi's in Bi₂Se₃ by over half.", "We haven't compared a gradient at Pt with measurement, so the known error doesn't cover it."], "caution": "Some of these results are doubtful; see the notes after them.", "values": {"sites": {"Mg1": {"Vzz_1e21_V_per_m2": -0.56, "asymmetry": 0.46, "isotope": "25Mg", "quadrupole_coupling_size_MHz": 2.72, "highest_NQR_line_MHz": 0.785}, "Mg2": {"Vzz_1e21_V_per_m2": 0.64, "asymmetry": 0.45, "isotope": "25Mg", "quadrupole_coupling_size_MHz": 3.07, "highest_NQR_line_MHz": 0.889}, "Pd1": {"Vzz_1e21_V_per_m2": 6.02, "asymmetry": 0.52, "isotope": "105Pd", "quadrupole_coupling_size_MHz": 96.1, "highest_NQR_line_MHz": 27.5}, "Pd2": {"Vzz_1e21_V_per_m2": 4.07, "asymmetry": 0.17, "isotope": "105Pd", "quadrupole_coupling_size_MHz": 65.0, "highest_NQR_line_MHz": 19.4}, "Pd3": {"Vzz_1e21_V_per_m2": 3.73, "asymmetry": 0.16, "isotope": "105Pd", "quadrupole_coupling_size_MHz": 59.5, "highest_NQR_line_MHz": 17.7}, "Pd4": {"Vzz_1e21_V_per_m2": 5.08, "asymmetry": 0.56, "isotope": "105Pd", "quadrupole_coupling_size_MHz": 81.0, "highest_NQR_line_MHz": 23.0}, "Pt": {"Vzz_1e21_V_per_m2": 11.8, "asymmetry": 0.84, "Vzz_axis": "at 28° to its shortest bond (to Mg)"}}}, "structure": {"cell": {"a": 5.537, "b": 6.221, "c": 6.262, "alpha": 73.07, "beta": 64.81, "gamma": 78.36}, "sites": [["Mg", "2i", 0.1011, 0.3138, 0.1902], ["Mg", "2i", 0.3371, 0.3123, 0.6547], ["Pd", "1a", 0, 0, 0], ["Pd", "2i", 0.1766, 0.6641, 0.3295], ["Pd", "2i", 0.2505, 0.9964, 0.5018], ["Pd", "2i", 0.389, 0.6557, 0.8412], ["Pt", "1d", 0.5, 0, 0]], "relaxed_in": "r²SCAN", "starting_structure": "a calculated one from the Alexandria database"}, "ground_state": {"method": "r²SCAN", "program": "our DFT code", "energy_above_hull_meV_per_atom": 63, "magnetic_order": "none"}, "notes_on_the_results": {"notes": ["By Löwdin's projections in our DFT code, Pt's d orbitals hold 9.29 electrons, and dxy + dx²−y² − (dxz + dyz)/2 − dz² is −0.09, with z along the axis of Vzz. These counts move charge from anions to cations, so they compare only between sites with like neighbours, and to about 0.03 electron. A positive imbalance makes Vzz more positive, but uneven p orbitals, which aren't counted, often outweigh it.", "The gradient at Pd1, Pd2, Pd3, Pd4 and Pt is what is left of large parts that cancel. In our repeats of gradients over 0.3 × 10²¹ V/m² that passed our other checks, our DFT code's and VASP's sizes differed by over a quarter at 3 of 36 sites of Pd.", "At Mg1, Mg2, Pd1, Pd2, Pd3 and Pd4, a coarser mesh of k-points may change the gradient by up to a quarter, or by 0.04 × 10²¹ V/m² where it is small.", "Where the asymmetry is near 1, Vzz's sign and axis say little."]}, "run_times": {"this_property": ["Our DFT code, r²SCAN single point with electric field gradients (12 atoms, 1,080 k-points): 43 s on 16 vCPUs (Intel Xeon).", "Our DFT code, r²SCAN single point with electric field gradients on a coarser k-mesh as a check (12 atoms, 504 k-points): 1.7 min on 4 vCPUs (Intel Xeon).", "Our DFT code, r²SCAN single point (12 atoms, 504 k-points): 32 s on 16 vCPUs (Intel Xeon).", "Together these used 27 vCPU-minutes."]}}